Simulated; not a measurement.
{"formula": "AlAs3O9", "space_group": "Cc", "property": "band gap", "method": {"name": "HSE06, without phonons or spin–orbit coupling, but for the values that name the coupling", "program": "dft", "known_error": "In our tests on crystals other than halides to which it gave 4 to 6 eV, HSE06 missed 14 measured band gaps by 0.4 eV on average, nearly always too narrow, and 28 edges of absorption by as much, either way."}, "notes": ["HSE06's band edges were sought on its k-mesh, at points where the ground state's bands lie at or near their edges, and where its own levels pointed to a narrower gap. So a place that symmetry doesn't fix is usually taken from those bands, and is only rough.", "Coordinates of k are in the reciprocal axes of the conventional cell."], "structure": {"cell": {"a": 13.337, "b": 6.591, "c": 9.596, "beta": 126.55}, "sites": [["Al", "4a", 0, 0.233, 0], ["As", "4a", 0.1271, 0.1036, 0.8158], ["As", "4a", 0.2391, 0.468, 0.7317], ["As", "4a", 0.3711, 0.0826, 0.681], ["O", "4a", 0.0114, 0.106, 0.8326], ["O", "4a", 0.1123, 0.038, 0.1647], ["O", "4a", 0.145, 0.3515, 0.7758], ["O", "4a", 0.1455, 0.3772, 0.0721], ["O", "4a", 0.2688, 0.2813, 0.6321], ["O", "4a", 0.2768, 0.077, 0.0062], ["O", "4a", 0.3613, 0.4411, 0.4152], ["O", "4a", 0.4064, 0.0384, 0.3544], ["O", "4a", 0.4823, 0.1678, 0.6705]], "relaxed_in": "r²SCAN", "starting_structure": "a calculated one from the Alexandria database"}, "values": {"band_gap_eV": 4.94, "gap_type": "indirect, but nearly direct", "valence_top_at": "near k = (0.28, 0, −0.4)", "conduction_bottom_at": "Γ", "least_direct_gap_eV": 4.96, "least_direct_gap_at": "Γ", "band_gap_with_spin_orbit_eV": 4.94}, "ground_state": {"method": "r²SCAN", "program": "dft", "energy_above_hull_meV_per_atom": 29, "band_gap_eV": 3.68, "magnetic_order": "none"}, "notes_on_the_results": {"notes": ["At their nearest, the two edges' k-points lie 0.26 Å⁻¹ apart.", "Spin–orbit coupling doesn't change the gap in r²SCAN on this structure, and so is taken not to change HSE06's."]}, "run_times": {"this_property": ["HSE06 single point with band energies (26 atoms, 18 k-points, bands at 6 k-points): 43 s on 16 vCPUs (AMD EPYC).", "r²SCAN+SOC single point with band energies (26 atoms, 36 k-points, with a search for the band edges over many further k-points): 83 s on 16 vCPUs (AMD EPYC).", "Together these used 34 vCPU-minutes.", "Of these, the runs added for a study of the band edges with spin–orbit coupling (methods run: r²SCAN+SOC) used 22 vCPU-minutes.", "A calculation may also rest on runs that weren't added for it."]}}